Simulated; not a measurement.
{"film": "amorphous ZrSiO₄", "guest": "Sr", "method": "Plane-wave PAW DFT in our DFT code, at Γ, in fixed periodic cells with one added atom of the guest. Many starts were proposed by a learned potential, and r²SCAN found every structure here, with a cutoff of 330 eV, coarse grids and a held total spin. Energies are single points at those structures, with a free spin and the program's search for lower electronic states, in r²SCAN, r²SCAN+rVV10 and PBEsol at 570 eV, and in HSE06 and DD-PBE0 at 510 eV. (The cutoffs are smooth, and the program's warnings quote their upper ends, 10% higher.) Another method may prefer another site, spin or path than r²SCAN's. DD-PBE0 is PBE0 with 1/ε∞ of exact exchange, here 0.3. A full shell with a wide gap was tested for a magnetic state only in r²SCAN. There is no spin–orbit coupling, and no thermal or zero-point term. A cell's highest filled and lowest empty Kohn–Sham levels are given where they lie at the guest, shifted for its images, which can put them outside the gap.", "cells": "The film is modelled by 6 periodic cells, with no surface, which were chosen from 8 for a low energy, a wide gap and few dangling bonds. First the learned potential PET-MAD-S 1.6 quenched them from the melt at a median rate of about 70 K/ps, with springs to keep hot anions from pairing. r²SCAN, in an earlier build of our DFT code, then aged each by keeping whichever of over 100 local disturbances lowered it, and r²SCAN+rVV10 relaxed it to zero stress. This record uses 2 of them.", "check_against_measurements": "We found no measured energy of solution or charge level to check these against. Ten ions' bonds in silica, two silicate glasses and As₂Se₃ were a mean of 3.7% from those in X-ray absorption, and mostly too long, which missed our mark of 3%. The measured ions have compensating charges nearby, which these lack, and six are in a glass of another composition.", "known_errors": "Cells scatter by a median 0.14 eV, and in 10 trials another seed's first search moved the stablest energy by a mean of 0.15 eV (each about 6% of a typical one), and at worst by 0.65 eV. In cells four times as large, 9 energies at charge +1 moved by a mean of 0.02 eV (about 1%), 16 at +2 by 0.10 eV (2%), and 10 at higher charges by 0.25 eV (5%), and at worst by 0.53 eV. About a tenth of charged sites have a potential that is centred away from the guest, and can be further off. VASP's r²SCAN, at the same structures, differed from 21 energies of solution by a mean of 0.04 eV (1.5%). A search twice as hard found a site over 0.1 eV lower for 16 of 81 charges, and ended that much higher for 3. Real films have rarer and deeper sites, and other defects, than a few small cells do, and their density may differ.", "film_alone": {"atoms_in_a_cell": {"O": 72, "Si": 18, "Zr": 18}, "density_g_per_cm3": 3.84, "r²SCAN_permittivity_at_Γ_as_a_median_of_three_cells": {"static": 10.43, "optical": 3.29}, "gap_at_Γ_eV": {"r²SCAN": 4.34, "r²SCAN+rVV10": 4.32, "PBEsol": 3.81, "HSE06": 5.51, "DD-PBE0": 6.78}}, "definitions": "An energy of solution is that of moving one atom from its own crystal (fcc Sr, relaxed in each semilocal method on a dense mesh), or from the vacuum, to the lowest site found in a cell. Any electrons go to or from the middle of that method's gap. A real contact sets another Fermi level, and each eV higher adds the charge × 1 eV, so a negative energy needn't mean that the metal dissolves. A charge is the whole cell's, and needn't be the guest's oxidation state. Its images are corrected by Kumagai and Oba's scheme. Charges from 0 to +2 were tried. A learned potential relaxed over 100 starts in a cell, in its voids and its bonds, and at each charge r²SCAN relaxed the lowest few and some others. In cell 1 r²SCAN also started from low sites found there for Bi, Cd and Mo. In cell 2 r²SCAN also started from low sites found there for Pb, Cd and Ag. The guest replaces no atom, so a slow reaction with the film could end lower. A charge has values only if r²SCAN leaves no loose electron, hole or spin in the film in at least half of the cells, though the film's own bonds may take up or give a pair of electrons. A level under 0 or over the gap lies in a band. Two of the film's atoms count as bonded up to 0.33 Å over their covalent radii's sum, unless both are Si, Ge, B or P and they share two or more N, O or C neighbours. A bond is listed as broken or made only if their distance also changes by over 0.5 Å, and a metal's contacts with metals, Si or Ge aren't listed.", "stablest_charge_at_mid-gap": {"r²SCAN": "+2", "r²SCAN+rVV10": "+2", "PBEsol": "+2", "HSE06": "+2", "DD-PBE0": "+2"}, "its_mean_energy_of_solution_eV": {"from_its_crystal": {"r²SCAN": -5.29, "r²SCAN+rVV10": -5.54, "PBEsol": -4.98}, "from_the_free_atom": {"r²SCAN": -7.12, "r²SCAN+rVV10": -7.52, "PBEsol": -6.8, "HSE06": -6.93, "DD-PBE0": -7.14}}, "methods_agree_on": {"the_sign_from_its_crystal": true, "the_sign_from_the_free_atom": true}, "by_charge": {"+2": {"mean_from_its_crystal_eV": {"r²SCAN": -5.29, "r²SCAN+rVV10": -5.54, "PBEsol": -4.98}, "mean_from_the_free_atom_eV": {"r²SCAN": -7.12, "r²SCAN+rVV10": -7.52, "PBEsol": -6.8, "HSE06": -6.93, "DD-PBE0": -7.14}, "r²SCAN_lowest_sites": {"cell 1": {"from_its_crystal_eV": -5.32, "charge_correction_in_that_eV": 0.72, "film's_bonds_changed": {"broken": {"Zr–O": 5}, "made": {"Zr–O": 3}}, "neighbours_Å": "O 2.40, O 2.47, O 2.70, O 2.83, O 2.83, O 2.91, O 3.18", "guest's_Bader_charge_e": 1.71, "cell's_moment_μB": 0, "atoms_within_3.6_Å_of_the_guest_xyz": "O 0.67 -2.00 -1.13; O -1.72 1.44 1.04; O 2.14 0.43 -1.60; O 1.87 -0.43 2.08; O -2.59 0.11 -1.13; O 0.04 -0.20 -2.91; O -0.03 1.18 2.95; O -1.90 -2.47 0.78; Si 0.73 -0.26 3.25; O 2.04 2.64 -0.27; Si 1.35 0.69 -3.03; O -0.38 -1.44 3.08; Si -1.45 1.83 2.58; Si 3.08 1.55 -0.87; Si 1.58 -3.18 -0.49"}, "cell 2": {"from_its_crystal_eV": -5.26, "charge_correction_in_that_eV": 0.84, "film's_bonds_changed": {"broken": {"Zr–O": 4}, "made": {"Zr–O": 4}}, "neighbours_Å": "O 2.42, O 2.47, O 2.55, O 2.59, O 2.60, O 2.67", "guest's_Bader_charge_e": 1.7, "cell's_moment_μB": 0, "atoms_within_3.6_Å_of_the_guest_xyz": "O -2.08 -1.15 -0.43; O 1.15 -1.28 -1.76; O 1.87 0.28 1.71; O -0.34 2.04 1.56; O -0.07 -1.38 2.20; O -1.52 1.36 -1.73; Si 2.15 -0.27 -2.55; Zr 0.52 0.27 3.33; O 0.17 3.38 -0.62; Zr -2.63 -0.24 -2.28; O 1.19 0.89 -3.17; Si 0.23 3.44 0.96"}}}}, "charges_with_no_value": {"0": "In r²SCAN an electron lies in the film, away from the guest, in most or all of the cells.", "+1": "In r²SCAN an electron lies in the film, away from the guest, in most or all of the cells."}, "run_times": ["the guest's starting places, by geometry alone, 2 runs: 9 to 13 s each on 4 vCPUs (AMD EPYC 9755).", "relaxations with a learned potential, and not DFT, 12 runs (109 atoms): 7 to 26 s each on one shared H100.", "relaxations at each charge, in r²SCAN at the searches' cutoff, in our DFT code, 2 runs (109 atoms): 38 to 42 s each on one H100.", "relaxations at each charge, in r²SCAN at the searches' cutoff, in our DFT code, 4 runs (109 atoms): 2 to 209 s each on 4 vCPUs (AMD EPYC 9755).", "single points in r²SCAN, then r²SCAN+rVV10, then PBEsol, with the search for lower states, in our DFT code, 4 runs (108 to 109 atoms): 109 to 226 s each on 8 vCPUs (AMD EPYC, AMD EPYC 9755).", "single points in HSE06, then DD-PBE0, with the search for lower states, in our DFT code, 2 runs (108 atoms): 16 to 18 s each on one H200.", "relaxations of the film with the guest taken out, in r²SCAN at the searches' cutoff, in our DFT code, 2 runs (108 atoms): 116 to 141 s each on 4 vCPUs (AMD EPYC 9755).", "single points in r²SCAN, with the search for lower states, in our DFT code, 2 runs (108 atoms): 85 to 123 s each on 8 vCPUs (AMD EPYC 9755).", "single points in HSE06, then DD-PBE0, with the search for lower states, in our DFT code, 2 runs (109 atoms): 16 s each on one H100.", "the free atom in r²SCAN, in our DFT code (1 atoms): 42 s on 8 vCPUs (AMD EPYC).", "the free atom in r²SCAN+rVV10, in our DFT code (1 atoms): 44 s on 8 vCPUs (AMD EPYC).", "the free atom in PBEsol, in our DFT code (1 atoms): 8 s on 8 vCPUs (AMD EPYC).", "the free atom in HSE06, in our DFT code (1 atoms): 36 s on 8 vCPUs (AMD EPYC).", "the free atom in DD-PBE0, in our DFT code (1 atoms): 56 s on 8 vCPUs (AMD EPYC).", "the guest's own crystal, relaxed in r²SCAN, in our DFT code (1 atoms): 41 s on 8 vCPUs (AMD EPYC).", "the guest's own crystal, relaxed in r²SCAN+rVV10, in our DFT code (1 atoms): 44 s on 8 vCPUs (AMD EPYC).", "the guest's own crystal, relaxed in PBEsol, in our DFT code (1 atoms): 12 s on 8 vCPUs (AMD EPYC)."]}